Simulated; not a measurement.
{"formula": "CaNiPd", "space_group": "Imma", "property": "magnetic ground state among collinear orders", "method": {"name": "r²SCAN", "program": "dft", "known_error": "On metals of V to Ni other than oxides and halides in our tests, it told rightly whether a magnet has a net moment or is an antiferromagnet in 82 of 96, made strong magnets' net moments 14% too large on average, and gave moments to 13 of 22 that have no magnetic order. Its competing phases and elements may have used any of our builds. Put on one zero, their energies agreed within 0.13 meV per atom in nine of ten, but about one magnetic run in fifty ended in another state."}, "notes": ["The moments are spins alone, and a site's is that within a sphere whose radius is about 0.4 of its atom's shortest bond.", "Moments that are too large can reverse the polarisation's sign, as they do in iron.", "In our tests r²SCAN made most magnetic metals' net moments too large, a few by over half. A weak moment can be several times too large, and even a large one may not be real."], "caution": "Some of these results are doubtful; see the notes after them.", "structure": {"cell": {"a": 5.057, "b": 5.456, "c": 7.344}, "sites": [["Ca", "4e", 0, 0.25, 0.6197], ["Ni", "4c", 0.25, 0.25, 0.25], ["Pd", "4a", 0, 0, 0]], "relaxed_in": "r²SCAN", "starting_structure": "a calculated one from the Alexandria database"}, "values": {"magnetic_order": "ferromagnetic", "kind_of_order_is_decided_in_this_method": false, "net_moment_μB_per_formula_unit": 0.25, "magnetisation_T": 0.057, "site_moments_μB": {"Ni": 0.27, "Pd": 0.05}, "spin_polarisation_at_fermi_level_percent": -14, "list_of_orders": [{"order": "parallel spins", "energy_meV_per_magnetic_atom": 0}, {"order": "no moments", "energy_meV_per_magnetic_atom": 3.9}]}, "ground_state": {"method": "r²SCAN", "program": "dft", "energy_above_hull_meV_per_atom": 21}, "notes_on_the_results": {"notes": ["By their coarse meshes of k-points, the list's energies can be several meV off.", "The polarisation is averaged over about 0.1 eV, and is negative since it favours the minority spin.", "The magnetic order is undecided, since the lowest states are too close to rank with confidence. The values are for one of them. DFT often gives a metal weak moments that the real one lacks, so this one's may not be real.", "This is the lowest state found from nine collinear starts. The list's distances and energies, per Ni, are from rougher runs with fewer k-points, on the structure relaxed from parallel spins. With the full k-points, and relaxed only where that promised a gain, the best other state lies 2.7 meV per Ni higher."]}}